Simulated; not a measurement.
{"film": "hydrogenated amorphous silicon carbonitride (SiCN:H) with 39% H", "guest": "Ba", "method": "Plane-wave PAW DFT in our DFT code, at Γ, in fixed periodic cells with one added atom of the guest. Many starts were proposed by a learned potential, and r²SCAN found every structure here, with a cutoff of 330 eV, coarse grids and a held total spin. Energies are single points at those structures, with a free spin and the program's search for lower electronic states, in r²SCAN, r²SCAN+rVV10 and PBEsol at 570 eV, and in HSE06 and DD-PBE0 at 510 eV. (The cutoffs are smooth, and the program's warnings quote their upper ends, 10% higher.) Another method may prefer another site, spin or path than r²SCAN's. DD-PBE0 is PBE0 with 1/ε∞ of exact exchange, here 0.3. A full shell with a wide gap was tested for a magnetic state only in r²SCAN. There is no spin–orbit coupling, and no thermal or zero-point term. A cell's highest filled and lowest empty Kohn–Sham levels are given where they lie at the guest, shifted for its images, which can put them outside the gap.", "cells": "The film is modelled by 5 periodic cells, with no surface, which were chosen from 12 for a low energy and a wide gap. Each was built from chosen groups, with no dangling bond, by Wooten, Winer and Weaire's bond switching on our own rough springs, at a chosen 1.9 g/cm³, so its chemistry is assumed, and a deposited film has more defects. The learned potential PET-MAD-S 1.6 then relaxed each, with or without a brief anneal, and kept whichever of 50 or more local disturbances lowered it, and r²SCAN+rVV10 relaxed it to zero stress. This record uses 4 of them.", "check_against_measurements": "We found no measured energy of solution or charge level to check these against. Ten ions' bonds in silica, two silicate glasses and As₂Se₃ were a mean of 3.7% from those in X-ray absorption, and mostly too long, which missed our mark of 3%. The measured ions have compensating charges nearby, which these lack, and six are in a glass of another composition.", "known_errors": "Cells scatter by a median 0.14 eV, and in 10 trials another seed's first search moved the stablest energy by a mean of 0.15 eV (each about 6% of a typical one), and at worst by 0.65 eV. In cells four times as large, 9 energies at charge +1 moved by a mean of 0.02 eV (about 1%), 16 at +2 by 0.10 eV (2%), and 10 at higher charges by 0.25 eV (5%), and at worst by 0.53 eV. About a tenth of charged sites have a potential that is centred away from the guest, and can be further off. VASP's r²SCAN, at the same structures, differed from 21 energies of solution by a mean of 0.04 eV (1.5%). A search twice as hard found a site over 0.1 eV lower for 16 of 81 charges, and ended that much higher for 3. Real films have rarer and deeper sites, and other defects, than a few small cells do, and their density may differ.", "film_alone": {"atoms_in_a_cell": {"Si": 36, "N": 22, "C": 28, "H": 54}, "density_g_per_cm3": 1.89, "r²SCAN_permittivity_at_Γ_as_a_median_of_three_cells": {"static": 4.92, "optical": 3.31}, "gap_at_Γ_eV": {"r²SCAN": 4.04, "r²SCAN+rVV10": 3.95, "PBEsol": 3.52, "HSE06": 4.76, "DD-PBE0": 5.89}}, "definitions": "An energy of solution is that of moving one atom from its own crystal (bcc Ba, relaxed in each semilocal method on a dense mesh), or from the vacuum, to the lowest site found in a cell. Any electrons go to or from the middle of that method's gap. A real contact sets another Fermi level, and each eV higher adds the charge × 1 eV, so a negative energy needn't mean that the metal dissolves. A charge is the whole cell's, and needn't be the guest's oxidation state. Its images are corrected by Kumagai and Oba's scheme. Charges from 0 to +2 were tried. A learned potential relaxed over 100 starts in a cell, in its voids and its bonds, and at each charge r²SCAN relaxed the lowest few and some others. In cell 1 r²SCAN also started from low sites found there for Pb. The guest replaces no atom, so a slow reaction with the film could end lower. A charge has values only if r²SCAN leaves no loose electron, hole or spin in the film in at least half of the cells, though the film's own bonds may take up or give a pair of electrons. A level under 0 or over the gap lies in a band. Two of the film's atoms count as bonded up to 0.33 Å over their covalent radii's sum, unless both are Si, Ge, B or P and they share two or more N, O or C neighbours. A bond is listed as broken or made only if their distance also changes by over 0.5 Å, and a metal's contacts with metals, Si or Ge aren't listed.", "stablest_charge_at_mid-gap": {"r²SCAN": "0", "r²SCAN+rVV10": "0", "PBEsol": "0", "HSE06": "0", "DD-PBE0": "0"}, "its_mean_energy_of_solution_eV": {"from_its_crystal": {"r²SCAN": -1.22, "r²SCAN+rVV10": -1.47, "PBEsol": -0.96}, "from_the_free_atom": {"r²SCAN": -3.23, "r²SCAN+rVV10": -3.66, "PBEsol": -3.08, "HSE06": -2.62, "DD-PBE0": -2.67}}, "references'_moments_μB": {"an_atom_of_its_crystal": {"r²SCAN": 0.0, "r²SCAN+rVV10": 0.1, "PBEsol": 0.0}}, "mean_charge_levels_over_the_valence_edge_eV": {"r²SCAN": {"+2/0": 1.56}, "r²SCAN+rVV10": {"+2/0": 1.55}, "PBEsol": {"+2/0": 1.43}, "HSE06": {"+2/0": 2.14}, "DD-PBE0": {"+2/0": 2.75}}, "methods_agree_on": {"the_stablest_charge": true, "the_sign_from_its_crystal": true, "the_sign_from_the_free_atom": true}, "by_charge": {"0": {"mean_from_its_crystal_eV": {"r²SCAN": -1.22, "r²SCAN+rVV10": -1.47, "PBEsol": -0.96}, "mean_from_the_free_atom_eV": {"r²SCAN": -3.23, "r²SCAN+rVV10": -3.66, "PBEsol": -3.08, "HSE06": -2.62, "DD-PBE0": -2.67}, "r²SCAN_lowest_sites": {"cell 1": {"from_its_crystal_eV": -1.42, "film's_bonds_changed": {"broken": {"Si–N": 1, "N–H": 1}, "made": {"Si–H": 1}}, "neighbours_Å": "N 2.62, H 2.69, H 2.76, N 2.76, H 2.77, H 2.79, N 2.81, N 2.90, N 3.04", "guest's_Bader_charge_e": 1.54, "cell's_moment_μB": 0, "atoms_within_3.6_Å_of_the_guest_xyz": "N -1.90 -1.78 0.29; H 0.52 1.29 2.30; H 1.83 1.73 1.12; N 2.37 0.59 -1.29; H -1.99 1.32 -1.42; H -2.47 1.24 0.31; N 1.55 -1.52 1.78; N 0.42 -0.80 -2.76; C -2.68 0.87 -0.70; N 1.99 -2.10 -0.95; C 1.34 1.97 2.06; Si -2.86 -1.04 -0.85; Si 1.44 0.52 -2.84; H -1.46 -1.17 -2.74; Si 1.70 -2.86 0.57; H 0.68 1.79 -2.87; H 2.95 1.43 -1.23; Si 3.30 -0.87 -0.98"}, "cell 2": {"from_its_crystal_eV": -0.94, "film's_bonds_changed": {"broken": {"Si–N": 1, "Si–C": 1, "N–H": 1}, "made": {"Si–H": 1, "Si–N": 1}}, "neighbours_Å": "H 2.38, N 2.56, H 2.70, H 2.75, N 2.80, N 2.83, H 2.84, H 2.84, H 2.86", "guest's_Bader_charge_e": 1.53, "cell's_moment_μB": 0, "highest_filled_level": {"over_the_film's_valence_edge_eV": 0.64, "share_on_the_guest": 0.01}, "atoms_within_3.6_Å_of_the_guest_xyz": "H -1.49 -0.98 1.57; N 1.40 -1.07 -1.86; H 1.57 0.15 2.19; H -0.33 2.65 0.66; N -1.27 -0.33 -2.47; N -1.66 -2.26 -0.38; H 1.48 -2.22 0.95; H 2.45 1.33 0.52; H -0.04 2.40 -1.55; N 0.76 0.43 2.75; Si -2.44 -1.39 -1.59; Si 0.31 -0.98 -3.16; C -2.32 -0.89 2.26; C -0.02 2.26 -2.64"}, "cell 3": {"from_its_crystal_eV": -1.08, "film's_bonds_changed": {"broken": {"Si–C": 1, "N–H": 1}, "made": {"Si–H": 1}}, "neighbours_Å": "N 2.54, N 2.79, H 2.85, H 2.92, H 2.94, H 2.98, H 3.01", "guest's_Bader_charge_e": 1.61, "cell's_moment_μB": 0, "atoms_within_3.6_Å_of_the_guest_xyz": "N -0.23 -0.51 2.47; N 2.55 -0.92 -0.66; H -0.43 -2.60 1.09; H 0.70 2.82 -0.28; H 2.17 1.60 1.17; H -0.05 2.34 -1.84; H -0.13 -2.17 -2.09; H -2.88 -0.12 1.56; Si -0.30 -2.19 2.56; H -2.99 -0.82 -1.40; C 0.25 3.17 -1.20; Si 2.69 0.01 -2.12; H 2.68 -0.35 2.13; N 1.38 -0.34 -3.19; N 2.76 1.59 -1.60"}, "cell 4": {"from_its_crystal_eV": -1.45, "film's_bonds_changed": {"broken": {"Si–C": 1}}, "neighbours_Å": "H 2.58, H 2.66, H 2.73, H 2.89, C 2.93, Si 3.05, N 3.35", "guest's_Bader_charge_e": 1.44, "cell's_moment_μB": 0, "highest_filled_level": {"over_the_film's_valence_edge_eV": 1.2, "share_on_the_guest": 0.09}, "atoms_within_3.6_Å_of_the_guest_xyz": "H 1.70 -0.32 1.91; H -1.64 1.81 -1.05; H 1.56 -2.12 -0.72; H 0.70 -1.69 -2.24; C -1.98 2.12 -0.04; C 2.10 1.66 -1.21; Si -0.36 2.85 1.02; H -2.53 -1.05 -1.48; C 2.71 0.08 1.72; C 1.60 -2.16 -1.81; N -3.09 -0.83 1.00; Si 3.27 0.82 -0.08; Si -3.32 0.95 0.62; H -0.13 1.30 -3.32"}}}, "+1": {"mean_from_its_crystal_eV": {"r²SCAN": -0.18, "r²SCAN+rVV10": -0.47, "PBEsol": 0.05}, "mean_from_the_free_atom_eV": {"r²SCAN": -2.2, "r²SCAN+rVV10": -2.67, "PBEsol": -2.06, "HSE06": -1.75, "DD-PBE0": -1.83}, "r²SCAN_lowest_sites": {"cell 1": {"from_its_crystal_eV": 0.22, "charge_correction_in_that_eV": 0.38, "film's_bonds_changed": "none", "neighbours_Å": "H 2.52, H 2.64, H 2.80, N 2.82, N 2.83, N 2.98", "guest's_Bader_charge_e": 1.19, "cell's_moment_μB": 1.0, "guest's_Hirshfeld_moment_μB": 0.43, "highest_filled_level": {"over_the_film's_valence_edge_eV": 2.44, "share_on_the_guest": 0.24}, "atoms_within_3.6_Å_of_the_guest_xyz": "H 0.76 2.19 0.97; H -1.71 1.78 -0.95; H -2.17 -0.90 1.53; N 2.13 -1.83 -0.27; N -1.25 -2.45 -0.67; H 2.72 -1.03 -0.05; N 1.11 -0.74 -2.67; H -1.89 -2.50 0.12; Si -0.56 2.94 1.03; C -1.47 2.81 -0.60; H -1.60 0.38 -2.93; H 1.64 2.49 -1.65; Si 1.92 -2.20 -1.95; N -1.58 2.22 2.28; H -0.76 3.22 -1.32"}, "cell 2": {"from_its_crystal_eV": 0.06, "charge_correction_in_that_eV": 0.48, "film's_bonds_changed": "none", "neighbours_Å": "H 2.63, N 2.75, H 2.76, H 2.87, H 2.92, H 2.99, N 3.15, N 3.31", "guest's_Bader_charge_e": 1.47, "cell's_moment_μB": 1.0, "guest's_Hirshfeld_moment_μB": 0.22, "atoms_within_3.6_Å_of_the_guest_xyz": "H -0.19 -1.97 1.74; N 1.44 1.17 -2.03; H 1.71 1.85 1.12; H -1.87 -0.77 -2.04; H -2.45 1.46 -0.63; C -0.41 -2.78 1.02; H -2.64 -1.36 0.37; N 2.99 -0.65 -0.73; H 0.90 1.40 -2.85; N 0.27 3.17 -0.91; Si 0.27 -3.22 -0.84; C 2.57 2.12 0.48; Si 1.88 2.62 -1.19; H 0.51 -0.72 -3.37; H 2.02 -0.34 2.82; Si 2.58 -0.09 -2.37; H -1.18 2.93 1.56; H -1.13 1.12 -3.18"}, "cell 3": {"from_its_crystal_eV": -0.29, "charge_correction_in_that_eV": 0.46, "film's_bonds_changed": {"broken": {"Si–C": 1, "N–H": 1}, "made": {"Si–H": 1}}, "neighbours_Å": "N 2.53, N 2.80, H 2.84, H 2.92, H 2.99, H 2.99, H 3.02", "guest's_Bader_charge_e": 1.62, "cell's_moment_μB": 1.0, "atoms_within_3.6_Å_of_the_guest_xyz": "N -0.22 -0.51 2.47; N 2.55 -0.92 -0.67; H -0.42 -2.59 1.08; H 0.74 2.81 -0.30; H -0.07 2.35 -1.84; H 2.20 1.64 1.19; H -0.14 -2.15 -2.11; H -2.90 -0.17 1.58; Si -0.29 -2.19 2.55; H -2.98 -0.82 -1.41; C 0.27 3.17 -1.20; H 2.67 -0.35 2.11; Si 2.69 0.02 -2.13; N 1.38 -0.33 -3.20; N 2.76 1.59 -1.60"}, "cell 4": {"from_its_crystal_eV": -0.72, "charge_correction_in_that_eV": 0.46, "film's_bonds_changed": {"broken": {"Si–C": 1}}, "neighbours_Å": "H 2.60, H 2.66, H 2.71, H 2.78, C 2.89, N 3.38", "guest's_Bader_charge_e": 1.51, "cell's_moment_μB": 1.0, "guest's_Hirshfeld_moment_μB": 0.14, "highest_filled_level": {"over_the_film's_valence_edge_eV": -0.31, "share_on_the_guest": 0.07}, "lowest_empty_level": {"over_the_film's_valence_edge_eV": 1.46, "share_on_the_guest": 0.13}, "atoms_within_3.6_Å_of_the_guest_xyz": "H 1.66 -0.27 1.98; H 1.54 -2.07 -0.63; H -1.65 1.92 -0.97; H 0.67 -1.62 -2.16; C 2.03 1.73 -1.11; C -1.98 2.21 0.04; H -2.55 -0.98 -1.39; C 1.57 -2.09 -1.73; C 2.66 0.16 1.80; Si -0.49 3.08 0.95; Si 3.24 0.89 0.00; N -3.11 -0.74 1.08; H -0.19 1.38 -3.23; Si -3.36 1.02 0.71"}}}, "+2": {"mean_from_its_crystal_eV": {"r²SCAN": -0.3, "r²SCAN+rVV10": -0.62, "PBEsol": -0.3}, "mean_from_the_free_atom_eV": {"r²SCAN": -2.31, "r²SCAN+rVV10": -2.81, "PBEsol": -2.42, "HSE06": -2.15, "DD-PBE0": -2.28}, "r²SCAN_lowest_sites": {"cell 1": {"from_its_crystal_eV": -0.04, "charge_correction_in_that_eV": 1.44, "film's_bonds_changed": "none", "neighbours_Å": "H 2.60, N 2.77, N 2.79, H 2.94, H 2.94, H 3.04, N 3.26, N 3.27", "guest's_Bader_charge_e": 1.64, "cell's_moment_μB": 0, "lowest_empty_level": {"over_the_film's_valence_edge_eV": 2.3, "share_on_the_guest": 0.28}, "atoms_within_3.6_Å_of_the_guest_xyz": "H 0.84 2.46 0.05; N 2.19 -1.36 -1.01; N -1.15 -2.07 -1.47; H -2.33 -1.44 1.06; H -2.56 0.31 1.42; H -1.84 -2.26 -0.74; H -1.70 2.00 -1.54; C -2.42 -0.69 1.84; H 2.95 -0.70 -0.88; N -0.08 0.63 3.19; N -1.41 2.57 1.43; Si -0.43 3.30 0.16; Si -1.08 -0.79 3.17"}, "cell 2": {"from_its_crystal_eV": -0.44, "charge_correction_in_that_eV": 1.33, "film's_bonds_changed": {"broken": {"Si–C": 1}, "made": {"Si–N": 1}}, "neighbours_Å": "H 2.47, H 2.49, H 2.71, H 2.77, N 2.83, H 2.86, N 2.91, C 3.14", "guest's_Bader_charge_e": 1.56, "cell's_moment_μB": 0, "highest_filled_level": {"over_the_film's_valence_edge_eV": -0.92, "share_on_the_guest": 0.02}, "atoms_within_3.6_Å_of_the_guest_xyz": "H -1.24 -1.50 1.53; H -0.16 2.40 0.62; H 0.18 2.14 -1.64; H 1.76 -0.38 2.11; N -1.04 -0.84 -2.49; N 0.96 -0.07 2.68; H 2.68 0.87 0.46; N 1.65 -1.47 -1.89; H 1.53 -2.32 -1.35; H 1.57 -2.53 0.95; C -2.69 1.58 0.34; Si -1.55 2.55 1.25; C 0.18 1.84 -2.70; C -2.10 -1.35 2.19; Si -2.21 -1.97 -1.71; N -1.50 -3.11 -0.54; H 1.21 2.53 2.25; Si -1.33 0.81 -3.24; Si 0.51 -1.42 -3.27"}, "cell 3": {"from_its_crystal_eV": -0.01, "charge_correction_in_that_eV": 1.62, "film's_bonds_changed": "none", "neighbours_Å": "N 2.68, H 2.77, H 2.84, N 2.90, H 2.90, H 2.99, N 3.11, N 3.27", "guest's_Bader_charge_e": 1.65, "cell's_moment_μB": 0, "atoms_within_3.6_Å_of_the_guest_xyz": "N 2.38 -1.10 -0.53; H -0.37 2.27 -1.55; H 0.54 2.79 -0.07; N -0.64 -0.65 2.75; H -0.56 -2.60 1.16; H 2.14 1.44 1.51; H -1.61 -0.44 2.49; H -0.39 -2.32 -1.98; N 2.42 1.40 -1.37; Si 2.49 -0.15 -1.99; C -0.01 3.11 -0.95; N 1.14 -0.49 -3.02; H -3.06 -0.66 1.19; H 2.60 -0.50 2.30"}, "cell 4": {"from_its_crystal_eV": -0.7, "charge_correction_in_that_eV": 1.45, "film's_bonds_changed": "none", "neighbours_Å": "H 2.67, H 2.73, H 2.74, N 2.74, N 2.84, N 2.90, N 3.00, N 3.43", "guest's_Bader_charge_e": 1.61, "cell's_moment_μB": 0, "atoms_within_3.6_Å_of_the_guest_xyz": "H 1.76 -1.98 0.30; H 1.42 -1.33 1.92; H -0.28 1.81 2.04; N -2.69 -0.49 -0.13; N -0.98 2.07 -1.68; N -1.27 -2.43 0.96; N -0.17 -0.57 2.94; H 2.12 -1.64 -1.53; C 2.11 -1.92 1.34; H 1.26 0.11 -2.92; H -0.28 2.79 -1.81; H -1.68 -1.38 -2.55; H -0.79 -3.24 0.58; Si -0.95 0.98 3.11; N -2.65 2.11 0.53; H -2.03 2.51 1.21; Si -1.05 1.05 -3.12; H 3.03 1.18 1.21; Si -3.31 0.61 1.04; H 0.73 -0.57 3.40; Si -0.81 -2.23 2.64"}}}}, "doubts": ["Some of these results are doubtful; see the notes after them."], "notes_on_the_results": {"doubts": ["No lower charge than the stablest was tried.", "At charge +1 in cell 2, in PBEsol, an electron lies in the film, away from the guest.", "At charge +1 in cell 2, in r²SCAN, r²SCAN+rVV10, HSE06 and DD-PBE0, much of the spin lies in the film, away from the guest.", "At charge +1 in cell 3, in r²SCAN, r²SCAN+rVV10 and PBEsol, a hole lies in the film, or in a new bond between its anions.", "At charge +1 in cell 3, in HSE06 and DD-PBE0, much of the spin lies in the film, away from the guest.", "At charge +1 in cell 4, the film ends 0.07 eV lower in r²SCAN once the guest is taken out again, and that gain isn't counted.", "At charge +1, the cells' sites rank quite differently in PBEsol than in r²SCAN, so the mean there is probably too high, and its levels unsure.", "At charge +2 in cell 4, the film ends 0.07 eV lower in r²SCAN once the guest is taken out again, and that gain isn't counted."]}, "run_times": ["the guest's starting places, by geometry alone, 4 runs: 15 to 16 s each on 4 vCPUs (AMD EPYC, Intel Xeon).", "relaxations with a learned potential, and not DFT, 24 runs (141 atoms): 7 to 48 s each on one shared H100.", "relaxations at each charge, in r²SCAN at the searches' cutoff, in our DFT code, 4 runs (141 atoms): 693 to 1,184 s each on 8 vCPUs (AMD EPYC).", "relaxations at each charge, in r²SCAN at the searches' cutoff, in our DFT code, 6 runs (141 atoms): 51 to 434 s each on 4 vCPUs (AMD EPYC, AMD EPYC 9755, Intel Xeon).", "single points in r²SCAN, then r²SCAN+rVV10, then PBEsol, with the search for lower states, in our DFT code, 16 runs (140 to 141 atoms): 51 to 358 s each on 8 vCPUs (AMD EPYC, Intel Xeon).", "single points in HSE06, then DD-PBE0, with the search for lower states, in our DFT code, 4 runs (140 atoms): 12 to 20 s each on one H200.", "relaxations of the film with the guest taken out, in r²SCAN at the searches' cutoff, in our DFT code, 4 runs (140 atoms): 131 to 408 s each on 4 vCPUs (AMD EPYC, Intel Xeon).", "single points in r²SCAN, with the search for lower states, in our DFT code, 4 runs (140 atoms): 117 to 149 s each on 8 vCPUs (AMD EPYC).", "single points in HSE06, then DD-PBE0, with the search for lower states, in our DFT code, 9 runs (141 atoms): 83 to 808 s each on 16 vCPUs (AMD EPYC, Intel Xeon, Intel Xeon 6975P-C).", "single points in HSE06, then DD-PBE0, with the search for lower states, in our DFT code, 3 runs (141 atoms): 13 to 39 s each on one H100.", "the free atom in r²SCAN, in our DFT code (1 atoms): 441 s on 8 vCPUs (AMD EPYC).", "the free atom in r²SCAN+rVV10, in our DFT code (1 atoms): 303 s on 8 vCPUs (AMD EPYC).", "the free atom in PBEsol, in our DFT code (1 atoms): 15 s on 8 vCPUs (AMD EPYC).", "the free atom in HSE06, in our DFT code (1 atoms): 33 s on 8 vCPUs (AMD EPYC).", "the free atom in DD-PBE0, in our DFT code (1 atoms): 64 s on 8 vCPUs (AMD EPYC).", "the guest's own crystal, relaxed in r²SCAN, in our DFT code (1 atoms): 53 s on 8 vCPUs (AMD EPYC).", "the guest's own crystal, relaxed in r²SCAN+rVV10, in our DFT code (1 atoms): 241 s on 8 vCPUs (AMD EPYC).", "the guest's own crystal, relaxed in PBEsol, in our DFT code (1 atoms): 17 s on 8 vCPUs (AMD EPYC)."]}